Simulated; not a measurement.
{"formula": "TiTaNiPt", "space_group": "P4mm", "property": "Bader charges", "method": {"name": "r²SCAN, with Bader's analysis of the density", "program": "our DFT code", "known_error": "In our tests on over 100 crystals, our DFT code's and VASP's mean charges of an element differed by 0.01 e in the median, and by about 0.3 e at most, in perchlorates, where our DFT code's match a calculation with all the electrons."}, "notes": ["A Bader charge is not an oxidation state: in a salt it's usually smaller, and in an alloy it also counts how the atoms share the space.", "Our own script averages the atoms' charges, and gives any maximum of the density on a bond between two like atoms of a non-metal or metalloid to those atoms.", "Electrons between the atoms, as in an electride, count as an atom's unless the density has a maximum there.", "The values leave out spin–orbit coupling."], "values": {"mean_charges_e": {"Ti": 1.35, "Ta": 0.45, "Ni": -0.52, "Pt": -1.28}, "mean_basin_volumes_Å3": {"Ti": 9.8, "Ta": 17.0, "Ni": 12.9, "Pt": 20.2}}, "structure": {"cell": {"a": 3.179, "c": 5.928}, "sites": [["Ti", "1a", 0, 0, 0], ["Ta", "1b", 0.5, 0.5, 0.302], ["Ni", "1a", 0, 0, 0.5094], ["Pt", "1b", 0.5, 0.5, 0.7696]], "relaxed_in": "r²SCAN", "starting_structure": "a calculated one from the Alexandria database"}, "ground_state": {"method": "r²SCAN", "program": "our DFT code", "energy_above_hull_meV_per_atom": 102, "magnetic_order": "none"}, "run_times": {"this_property": ["Our DFT code, r²SCAN single point with Bader charges (4 atoms, 3,584 k-points): 25 s on 4 vCPUs (AMD EPYC)."]}}